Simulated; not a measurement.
{"series": "Ge adatoms on metals' bcc (211) faces", "what_changes": "the substrate's metal", "about": "These values are gathered from the members' own records, and the series may have further members that aren't given here. A pair of members is compared in the methods that have both. The methods disagree on it if two put it in opposite orders, each by more than any stated margin, and it's otherwise too close to tell if one is within that margin. Signs are counted likewise. A percentage is null where the mean size is within the margin. Agreement between methods doesn't show that they're right.", "quantities": [{"quantity": "barrier for hopping, in the easiest direction, in eV", "methods_and_checks": ["Plane-wave PAW in the DFT code. Sites and paths were searched on a learned potential that was corrected to each member's first method, and were converged in every semilocal one, while any hybrid's values are single points. A barrier for hopping is the highest saddle on the lowest route that was found from the adatom's lowest site to a copy of it, less that site's energy. On flat faces, mostly of metals, r²SCAN+rVV10's barriers have a median error of 26% against 87 measurements, which misses our mark of 20%."], "members": [{"member": "Mo(211)", "note": "Its own record lists a doubt.", "r²SCAN+rVV10": 0.508, "PBEsol": 0.467, "RPBE": 0.415}, {"member": "W(211)", "note": "Its own record lists a doubt.", "PBEsol": 0.467, "r²SCAN+rVV10": 0.514, "RPBE": 0.426}], "agreement": {"margin": 0.02, "all methods": {"on_each_member's_sign": {"agree": 2, "disagree": 0}, "on_each_pair's_order": {"agree": 0, "disagree": 0, "too_close_to_tell": 1}}, "PBEsol against r²SCAN+rVV10": {"on_each_member's_sign": {"agree": 2, "disagree": 0}, "on_each_pair's_order": {"agree": 0, "disagree": 0, "too_close_to_tell": 1}, "mean_difference": -0.044, "mean_absolute_difference_as_percent_of_the_mean_size": 8.6, "mean_absolute_difference_in_changes_between_members_as_percent_of_their_mean_size": null}, "RPBE against r²SCAN+rVV10": {"on_each_member's_sign": {"agree": 2, "disagree": 0}, "on_each_pair's_order": {"agree": 0, "disagree": 0, "too_close_to_tell": 1}, "mean_difference": -0.0905, "mean_absolute_difference_as_percent_of_the_mean_size": 17.7, "mean_absolute_difference_in_changes_between_members_as_percent_of_their_mean_size": null}}}, {"quantity": "barrier for hopping, in any other direction, in eV", "methods_and_checks": ["Plane-wave PAW in the DFT code. Sites and paths were searched on a learned potential that was corrected to each member's first method, and were converged in every semilocal one, while any hybrid's values are single points. A barrier for hopping is the highest saddle on the lowest route that was found from the adatom's lowest site to a copy of it, less that site's energy. On flat faces, mostly of metals, r²SCAN+rVV10's barriers have a median error of 26% against 87 measurements, which misses our mark of 20%."], "members": [{"member": "Mo(211)", "note": "Its own record lists a doubt.", "r²SCAN+rVV10": 1.736, "PBEsol": 1.735, "RPBE": 1.474}, {"member": "W(211)", "note": "Its own record lists a doubt.", "PBEsol": 1.594, "r²SCAN+rVV10": 1.603, "RPBE": 1.343}], "agreement": {"margin": 0.02, "all methods": {"on_each_member's_sign": {"agree": 2, "disagree": 0}, "on_each_pair's_order": {"agree": 1, "disagree": 0}}, "PBEsol against r²SCAN+rVV10": {"on_each_member's_sign": {"agree": 2, "disagree": 0}, "on_each_pair's_order": {"agree": 1, "disagree": 0}, "mean_difference": -0.005, "mean_absolute_difference_as_percent_of_the_mean_size": 0.3, "mean_absolute_difference_in_changes_between_members_as_percent_of_their_mean_size": 6.0}, "RPBE against r²SCAN+rVV10": {"on_each_member's_sign": {"agree": 2, "disagree": 0}, "on_each_pair's_order": {"agree": 1, "disagree": 0}, "mean_difference": -0.261, "mean_absolute_difference_as_percent_of_the_mean_size": 15.6, "mean_absolute_difference_in_changes_between_members_as_percent_of_their_mean_size": 1.5}}}, {"quantity": "adsorption energy, in eV", "methods_and_checks": ["Plane-wave PAW in the DFT code. Sites and paths were searched on a learned potential that was corrected to each member's first method, and were converged in every semilocal one, while any hybrid's values are single points. An adsorption energy is from the clean slab and the free atom, and is negative where the atom binds. Against 26 measured adsorption energies of metal atoms, nearly all on metals, r²SCAN+rVV10's median error is 26% (0.53 eV; always guessing the measured median gives 15%), and it binds too strongly in 21. That misses our mark of 10%."], "members": [{"member": "Mo(211)", "note": "Its own record lists a doubt.", "r²SCAN+rVV10": -5.792, "PBEsol": -5.89, "RPBE": -4.895}, {"member": "W(211)", "note": "Its own record lists a doubt.", "PBEsol": -5.96, "r²SCAN+rVV10": -5.899, "RPBE": -4.986}], "agreement": {"margin": 0.02, "all methods": {"on_each_member's_sign": {"agree": 2, "disagree": 0}, "on_each_pair's_order": {"agree": 1, "disagree": 0}}, "PBEsol against r²SCAN+rVV10": {"on_each_member's_sign": {"agree": 2, "disagree": 0}, "on_each_pair's_order": {"agree": 1, "disagree": 0}, "mean_difference": -0.0795, "mean_absolute_difference_as_percent_of_the_mean_size": 1.4, "mean_absolute_difference_in_changes_between_members_as_percent_of_their_mean_size": 34.6}, "RPBE against r²SCAN+rVV10": {"on_each_member's_sign": {"agree": 2, "disagree": 0}, "on_each_pair's_order": {"agree": 1, "disagree": 0}, "mean_difference": 0.905, "mean_absolute_difference_as_percent_of_the_mean_size": 15.5, "mean_absolute_difference_in_changes_between_members_as_percent_of_their_mean_size": 15.0}}}]}